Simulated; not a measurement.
{"formula": "RbTiBr3", "space_group": "P-1", "property": "surface energy and band edges", "of": {"face": "(0 0 1)", "termination": "RbBr, with 2 Br at 1.07 Å beneath it as cut"}, "method": {"name": "r²SCAN+U+rVV10 (U = 1.4 eV on Ti) on a slab, with HSE06 for the band edges that are marked so", "program": "dft", "known_error": "Magnets with a gap are untested, and on ten faces of other crystals ionisation energies were on average 0.8 eV too low in r²SCAN and 0.4 eV off in HSE06, and up to 1.7 and 1.1 too low. No slab in those tests had a U."}, "notes": ["The slab was started in the crystal's magnetic order, and no other was tried at the face.", "The moments are sizes, for each element's outermost atoms, however deep those lie. Each is within a sphere whose radius is about 0.4 of its atom's shortest bond, so a change in that bond at the face changes the value by that alone.", "The cut breaks 16.7 Rb–Br (3.57 to 4.17 Å) bonds per nm², for the two new faces together.", "In the slab's middle, the orbitals that have a U started from the crystal's own filling. Near its faces they went on from a thinner slab's, which had started from that too. The free atoms were slightly shaken. The outer ions' other fillings weren't searched, and one may lie lower.", "The slab is bare and stoichiometric. A learned potential (PET-OMat) chose its cut and starting positions, from which r²SCAN+U+rVV10 relaxed it, with its middle held. A reconstruction may have been missed.", "The remaining notes are on the crystal's structure and ground state.", "In our tests on five chlorides and bromides, the gap in r²SCAN with a U was up to 1.5 eV too narrow.", "r²SCAN+U+rVV10 can choose the wrong magnetic order, or give one to a crystal that really has none.", "With a U, an order of the d orbitals can distort a crystal far more than it really does."], "caution": "Some of these results are doubtful; see the notes after them.", "values": {"surface_energy_J_per_m2": 0.17, "ionisation_energy_eV": 4.16, "electron_affinity_eV": 2.0, "ionisation_energy_hse06_eV": 4.24, "electron_affinity_hse06_eV": 1.59, "gap_at_face_eV": 2.16, "tensile_surface_stress_averaged_over_directions_N_per_m": 0.0, "outer_atoms_move_out_from_slab_middle_A": {"Br": 0.03, "Rb": -0.37}, "moment_within_spheres_of_topmost_atoms_μB": {"Ti": 1.57}, "their_moment_within_spheres_in_the_crystal_μB": {"Ti": 1.57}}, "structure": {"cell": {"a": 6.451, "b": 7.447, "c": 7.452, "alpha": 60.03, "beta": 84.05, "gamma": 85.25}, "sites": [["Rb", "2i", 0.2453, 0.3397, 0.3326], ["Ti", "1a", 0, 0, 0], ["Ti", "1d", 0.5, 0, 0], ["Br", "2i", 0.222, 0.8349, 0.3359], ["Br", "2i", 0.237, 0.3357, 0.8322], ["Br", "2i", 0.2905, 0.8312, 0.8318]], "relaxed_in": "r²SCAN+U+rVV10 (U = 1.4 eV on Ti)", "starting_structure": "a calculated one from the Materials Project", "slab": {"atoms": 60, "thickness_A": 19.3, "surface_cell": {"a": 6.45, "b": 14.89, "gamma": 85.2}}}, "ground_state": {"method": "r²SCAN+U+rVV10", "program": "dft", "energy_above_hull_meV_per_atom": 0, "magnetic_order": "antiferromagnetic"}, "notes_on_the_results": {"notes": ["In HSE06 the crystal and the slab may have their open shells in different states, so its band edges are less sure.", "The remaining notes are on the crystal's structure and ground state.", "The crystal's relaxation began in space group P6_3/mmc with 10 atoms in the primitive cell, and didn't keep that symmetry."]}, "run_times": {"this_property": ["The learned potential PET-OMat, first guess at the structure, which DFT may not use (20 atoms): 8 s on 4 vCPUs (AMD EPYC).", "The learned potential PET-OMat, screening and relaxations of candidate slabs, 3 runs (at most 96 atoms): from 57 s (1 face) to 7.4 min (13 faces) on 16 vCPUs (AMD EPYC), summing to 11 min.", "r²SCAN+U+rVV10 relaxation in a fixed cell, 9 runs (spin-polarised): from 51 s (20 atoms, 32 k-points, 6 steps) to 4.7 min (60 atoms, 6 k-points, cell with vacuum, 4 steps) on 16 vCPUs (AMD EPYC), summing to 24 min.", "r²SCAN+U+rVV10 single point, 12 runs (spin-polarised): from 20 s (20 atoms, 24 k-points) to 97 s (60 atoms, 8 k-points, cell with vacuum) on 16 vCPUs (AMD EPYC), summing to 8.9 min.", "r²SCAN+U+rVV10 single point with band energies, 4 runs (spin-polarised): from 20 s (20 atoms, 18 k-points, bands at 1 k-point) to 4.8 min (60 atoms, 8 k-points, bands at 17 k-points, cell with vacuum) on 16 vCPUs (AMD EPYC), summing to 11 min.", "HSE06 single point with band energies, 2 runs (20 atoms, 18 k-points, bands at 5 k-points, spin-polarised): 69 s to 1.8 min each on 32 vCPUs (AMD EPYC).", "PBEsol+U single point, 2 runs (20 atoms, 4 k-points, spin-polarised): 18 to 21 s each on 4 vCPUs (AMD EPYC).", "PBEsol+U search for the lowest filling of the orbitals (20 atoms, 4 k-points, spin-polarised, light settings): 48 s on 4 vCPUs (AMD EPYC).", "HSE06 single point, 3 runs (spin-polarised, cell with vacuum): from 16 min (20 atoms, 4 k-points) to 26 min (40 atoms, 2 k-points) on 16 vCPUs (AMD EPYC), summing to 65 min.", "Together these used 34 vCPU-hours.", "These runs were for 3 cuts of its faces together."]}}